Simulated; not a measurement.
{"material": "amorphous B₀.₈Sc₀.₂O₁.₅ on 4H-SiC", "family": "amorphous insulators on GaN and silicon carbide", "design": {"channel": "4H-SiC", "host": "B", "guest": "Sc", "share": 0.2, "nitrogen": 0}, "what": "one periodic stack of amorphous B₀.₈Sc₀.₂O₁.₅ and 4H-SiC(0001), with two interfaces", "formula": "Sc9B37C120H24O81Si120", "method": "Quenched from the melt with the learned potential PET-MAD, and partly relaxed in r²SCAN with the channel's inner planes held. The barriers use this stack's line-up, HSE06 edges for the channel, and dielectric-dependent PBE0 edges for the vibrating glass. The channel is two mirrored halves, whose backs are capped with hydrogen and face each other across a gap.", "check_against_measurements": {"summary": "Barriers for holes were compared with 18 photoemission values from three groups, mostly of simple oxides on GaN. A change of insulator within one group's values was 0.63 eV off, against 1.03 eV for predicting no change, but among the metal oxides alone it was hardly better than predicting no change. Barriers for electrons failed the same check (1.6 eV off, no better than no change), and oxynitrides, the interface's own dipole and the other properties are unchecked.", "properties": {"barrier for holes": {"bar": "missed, with an error in a change of 0.63 eV, where 0.5 was allowed and predicting no change gives 1.03", "least_change_taken_as_resolved": "0.65 eV"}}, "failed": {"barrier for electrons": "an error in a change of 1.63 eV, against a bar of 0.50 and 1.60 for predicting no change"}}, "known_limit": "Against 12 measured cases on GaN and SiC, ten of this method's conduction edges were within about 0.8 eV, as often high as low. MgO's was about 3 eV too low, and that of an oxide of Al and Ti 1.5 eV too high. So a change in the barrier for electrons between insulators was no better than predicting none.", "caveats": ["By our own rule, a cell is partly crystallised if its cations' strongest Bragg peak is over half a perfect crystal's. Glassy ones have 0.15 to 0.4 of it, and some lie between.", "The hybrid's gaps of these glasses can miss those of real films by about 2 eV either way. Silica's is 9.9 eV against a measured 8.9 (Afanas'ev and Stesmans, 2000), and MgO's barriers on GaN are 2.3 eV for holes and 0.1 for electrons, against a measured 1.2 and 2.8 (Supardan and colleagues, 2019)."], "quench_ps": 13.8, "partly_crystallised": false, "strongest_bragg_peak_of_the_cations": 0.158, "barriers_ev": {"electrons": 3.096, "holes": 2.553}, "r2scan_gap_at_one_k_point_ev": 1.913, "largest_force_left_ev_angstrom": 0.099, "structure_from_learned_potential": {"lattice_angstrom": [[9.228, 5.328, 0.0], [-9.228, 5.328, 0.0], [0.0, 0.0, 45.921]], "sites_fractional": [["Si", 0.9995, 0.5023, 0.5984], ["Si", 0.1627, 0.8378, 0.598], ["Si", 0.992, 0.0059, 0.5972], ["Si", 0.166, 0.3363, 0.598], ["Si", 0.3359, 0.6771, 0.5972], ["Si", 0.3344, 0.1692, 0.5959], ["Si", 0.5, 0.501, 0.5981], ["Si", 0.6713, 0.8374, 0.5966], ["Si", 0.4989, 0.0003, 0.5953], ["Si", 0.6667, 0.3336, 0.5979], ["Si", 0.8316, 0.6652, 0.5966], ["Si", 0.8277, 0.1628, 0.5952], ["C", 0.1658, 0.6713, 0.5842], ["C", 0.3315, 0.0004, 0.5831], ["C", 0.1655, 0.169, 0.584], ["C", 0.3325, 0.5047, 0.5848], ["C", 0.5033, 0.8362, 0.5825], ["C", 0.5009, 0.3354, 0.5833], ["C", 0.6657, 0.6677, 0.5836], ["C", 0.8308, 0.0011, 0.5808], ["C", 0.664, 0.1677, 0.5826], ["C", 0.833, 0.4998, 0.5834], ["C", 0.9971, 0.8377, 0.5842], ["C", 0.9982, 0.3335, 0.5842], ["Si", 0.1663, 0.6676, 0.5426], ["Si", 0.3327, 0.9997, 0.5419], ["Si", 0.1661, 0.1671, 0.5423], ["Si", 0.3331, 0.5009, 0.5428], ["Si", 0.5009, 0.8337, 0.5417], ["Si", 0.5006, 0.334, 0.5422], ["Si", 0.6663, 0.6667, 0.5423], ["Si", 0.8328, 0.9998, 0.541], ["Si", 0.6661, 0.1669, 0.5417], ["Si", 0.8332, 0.4997, 0.5423], ["Si", 0.9994, 0.8342, 0.5425], ["Si", 0.9999, 0.3335, 0.5425], ["C", 0.1667, 0.5, 0.5283], ["C", 0.3333, 0.8333, 0.5283], ["C", 0.1667, 1.0, 0.5283], ["C", 0.3333, 0.3333, 0.5283], ["C", 0.5, 0.6667, 0.5283], ["C", 0.5, 0.1667, 0.5283], ["C", 0.6667, 0.5, 0.5283], ["C", 0.8333, 0.8333, 0.5283], ["C", 0.6667, 1.0, 0.5283], ["C", 0.8333, 0.3333, 0.5283], ["C", 0.0, 0.6667, 0.5283], ["C", 0.0, 0.1667, 0.5283], ["Si", 0.1667, 0.5, 0.4871], ["Si", 0.3333, 0.8333, 0.4871], ["Si", 0.1667, 1.0, 0.4871], ["Si", 0.3333, 0.3333, 0.4871], ["Si", 0.5, 0.6667, 0.4871], ["Si", 0.5, 0.1667, 0.4871], ["Si", 0.6667, 0.5, 0.4871], ["Si", 0.8333, 0.8333, 0.4871], ["Si", 0.6667, 1.0, 0.4871], ["Si", 0.8333, 0.3333, 0.4871], ["Si", 0.0, 0.6667, 0.4871], ["Si", 0.0, 0.1667, 0.4871], ["C", 0.1667, 0.6667, 0.4734], ["C", 0.3333, 0.0, 0.4734], ["C", 0.1667, 0.1667, 0.4734], ["C", 0.3333, 0.5, 0.4734], ["C", 0.5, 0.8333, 0.4734], ["C", 0.5, 0.3333, 0.4734], ["C", 0.6667, 0.6667, 0.4734], ["C", 0.8333, 0.0, 0.4734], ["C", 0.6667, 0.1667, 0.4734], ["C", 0.8333, 0.5, 0.4734], ["C", 0.0, 0.8333, 0.4734], ["C", 0.0, 0.3333, 0.4734], ["Si", 0.1667, 0.6667, 0.4323], ["Si", 0.3333, 0.0, 0.4323], ["Si", 0.1667, 0.1667, 0.4323], ["Si", 0.3333, 0.5, 0.4323], ["Si", 0.5, 0.8333, 0.4323], ["Si", 0.5, 0.3333, 0.4323], ["Si", 0.6667, 0.6667, 0.4323], ["Si", 0.8333, 0.0, 0.4323], ["Si", 0.6667, 0.1667, 0.4323], ["Si", 0.8333, 0.5, 0.4323], ["Si", 0.0, 0.8333, 0.4323], ["Si", 0.0, 0.3333, 0.4323], ["C", 1.0, 0.5, 0.4187], ["C", 0.1667, 0.8333, 0.4187], ["C", 0.0, 0.0, 0.4187], ["C", 0.1667, 0.3333, 0.4187], ["C", 0.3333, 0.6667, 0.4187], ["C", 0.3333, 0.1667, 0.4187], ["C", 0.5, 0.5, 0.4187], ["C", 0.6667, 0.8333, 0.4187], ["C", 0.5, 1.0, 0.4187], ["C", 0.6667, 0.3333, 0.4187], ["C", 0.8333, 0.6667, 0.4187], ["C", 0.8333, 0.1667, 0.4187], ["Si", 1.0, 0.5, 0.3774], ["Si", 0.1667, 0.8333, 0.3774], ["Si", 0.0, 0.0, 0.3774], ["Si", 0.1667, 0.3333, 0.3774], ["Si", 0.3333, 0.6667, 0.3774], ["Si", 0.3333, 0.1667, 0.3774], ["Si", 0.5, 0.5, 0.3774], ["Si", 0.6667, 0.8333, 0.3774], ["Si", 0.5, 1.0, 0.3774], ["Si", 0.6667, 0.3333, 0.3774], ["Si", 0.8333, 0.6667, 0.3774], ["Si", 0.8333, 0.1667, 0.3774], ["C", 0.1667, 0.6667, 0.3637], ["C", 0.3333, 0.0, 0.3637], ["C", 0.1667, 0.1667, 0.3637], ["C", 0.3333, 0.5, 0.3637], ["C", 0.5, 0.8333, 0.3637], ["C", 0.5, 0.3333, 0.3637], ["C", 0.6667, 0.6667, 0.3637], ["C", 0.8333, 0.0, 0.3637], ["C", 0.6667, 0.1667, 0.3637], ["C", 0.8333, 0.5, 0.3637], ["C", 0.0, 0.8333, 0.3637], ["C", 0.0, 0.3333, 0.3637], ["H", 0.1667, 0.6667, 0.3404], ["H", 0.3333, 0.0, 0.3404], ["H", 0.1667, 0.1667, 0.3404], ["H", 0.3333, 0.5, 0.3404], ["H", 0.5, 0.8333, 0.3404], ["H", 0.5, 0.3333, 0.3404], ["H", 0.6667, 0.6667, 0.3404], ["H", 0.8333, 0.0, 0.3404], ["H", 0.6667, 0.1667, 0.3404], ["H", 0.8333, 0.5, 0.3404], ["H", 0.0, 0.8333, 0.3404], ["H", 0.0, 0.3333, 0.3404], ["Si", 0.0033, 0.5042, 0.0008], ["Si", 0.1682, 0.8424, 0.0015], ["Si", 0.9999, 0.0081, 0.0015], ["Si", 0.1624, 0.3288, 0.001], ["Si", 0.3259, 0.6657, 0.9998], ["Si", 0.3314, 0.1625, 0.0006], ["Si", 0.4963, 0.4976, 0.9997], ["Si", 0.6652, 0.8335, 0.0015], ["Si", 0.4981, 0.9982, 0.9993], ["Si", 0.6694, 0.3338, 0.9985], ["Si", 0.8287, 0.6736, 0.0003], ["Si", 0.8319, 0.1683, 0.0021], ["C", 0.1651, 0.6717, 0.014], ["C", 0.3357, 0.0014, 0.015], ["C", 0.1683, 0.1679, 0.0152], ["C", 0.3295, 0.4995, 0.0125], ["C", 0.4964, 0.8304, 0.013], ["C", 0.5, 0.3324, 0.0122], ["C", 0.6611, 0.6652, 0.0146], ["C", 0.8304, 1.0, 0.0147], ["C", 0.6636, 0.1662, 0.0138], ["C", 0.8346, 0.5053, 0.0121], ["C", 0.9979, 0.8377, 0.0134], ["C", 0.0001, 0.3368, 0.0147], ["Si", 0.1665, 0.6676, 0.0552], ["Si", 0.3343, 0.0005, 0.0554], ["Si", 0.1672, 0.1669, 0.0556], ["Si", 0.3328, 0.5001, 0.0545], ["Si", 0.4992, 0.8327, 0.0547], ["Si", 0.5001, 0.3329, 0.0543], ["Si", 0.6654, 0.666, 0.0553], ["Si", 0.8327, 0.9998, 0.0555], ["Si", 0.6655, 0.1665, 0.0548], ["Si", 0.8335, 0.5009, 0.0543], ["Si", 0.9995, 0.8341, 0.0549], ["Si", 0.0001, 0.3342, 0.0554], ["C", 0.1667, 0.5, 0.0684], ["C", 0.3333, 0.8333, 0.0684], ["C", 0.1667, 1.0, 0.0684], ["C", 0.3333, 0.3333, 0.0684], ["C", 0.5, 0.6667, 0.0684], ["C", 0.5, 0.1667, 0.0684], ["C", 0.6667, 0.5, 0.0684], ["C", 0.8333, 0.8333, 0.0684], ["C", 0.6667, 1.0, 0.0684], ["C", 0.8333, 0.3333, 0.0684], ["C", 0.0, 0.6667, 0.0684], ["C", 0.0, 0.1667, 0.0684], ["Si", 0.1667, 0.5, 0.1097], ["Si", 0.3333, 0.8333, 0.1097], ["Si", 0.1667, 1.0, 0.1097], ["Si", 0.3333, 0.3333, 0.1097], ["Si", 0.5, 0.6667, 0.1097], ["Si", 0.5, 0.1667, 0.1097], ["Si", 0.6667, 0.5, 0.1097], ["Si", 0.8333, 0.8333, 0.1097], ["Si", 0.6667, 1.0, 0.1097], ["Si", 0.8333, 0.3333, 0.1097], ["Si", 0.0, 0.6667, 0.1097], ["Si", 0.0, 0.1667, 0.1097], ["C", 0.1667, 0.6667, 0.1234], ["C", 0.3333, 0.0, 0.1234], ["C", 0.1667, 0.1667, 0.1234], ["C", 0.3333, 0.5, 0.1234], ["C", 0.5, 0.8333, 0.1234], ["C", 0.5, 0.3333, 0.1234], ["C", 0.6667, 0.6667, 0.1234], ["C", 0.8333, 0.0, 0.1234], ["C", 0.6667, 0.1667, 0.1234], ["C", 0.8333, 0.5, 0.1234], ["C", 0.0, 0.8333, 0.1234], ["C", 0.0, 0.3333, 0.1234], ["Si", 0.1667, 0.6667, 0.1645], ["Si", 0.3333, 0.0, 0.1645], ["Si", 0.1667, 0.1667, 0.1645], ["Si", 0.3333, 0.5, 0.1645], ["Si", 0.5, 0.8333, 0.1645], ["Si", 0.5, 0.3333, 0.1645], ["Si", 0.6667, 0.6667, 0.1645], ["Si", 0.8333, 0.0, 0.1645], ["Si", 0.6667, 0.1667, 0.1645], ["Si", 0.8333, 0.5, 0.1645], ["Si", 0.0, 0.8333, 0.1645], ["Si", 0.0, 0.3333, 0.1645], ["C", 1.0, 0.5, 0.1781], ["C", 0.1667, 0.8333, 0.1781], ["C", 0.0, 0.0, 0.1781], ["C", 0.1667, 0.3333, 0.1781], ["C", 0.3333, 0.6667, 0.1781], ["C", 0.3333, 0.1667, 0.1781], ["C", 0.5, 0.5, 0.1781], ["C", 0.6667, 0.8333, 0.1781], ["C", 0.5, 1.0, 0.1781], ["C", 0.6667, 0.3333, 0.1781], ["C", 0.8333, 0.6667, 0.1781], ["C", 0.8333, 0.1667, 0.1781], ["Si", 1.0, 0.5, 0.2193], ["Si", 0.1667, 0.8333, 0.2193], ["Si", 0.0, 0.0, 0.2193], ["Si", 0.1667, 0.3333, 0.2193], ["Si", 0.3333, 0.6667, 0.2193], ["Si", 0.3333, 0.1667, 0.2193], ["Si", 0.5, 0.5, 0.2193], ["Si", 0.6667, 0.8333, 0.2193], ["Si", 0.5, 1.0, 0.2193], ["Si", 0.6667, 0.3333, 0.2193], ["Si", 0.8333, 0.6667, 0.2193], ["Si", 0.8333, 0.1667, 0.2193], ["C", 0.1667, 0.6667, 0.2331], ["C", 0.3333, 0.0, 0.2331], ["C", 0.1667, 0.1667, 0.2331], ["C", 0.3333, 0.5, 0.2331], ["C", 0.5, 0.8333, 0.2331], ["C", 0.5, 0.3333, 0.2331], ["C", 0.6667, 0.6667, 0.2331], ["C", 0.8333, 0.0, 0.2331], ["C", 0.6667, 0.1667, 0.2331], ["C", 0.8333, 0.5, 0.2331], ["C", 0.0, 0.8333, 0.2331], ["C", 0.0, 0.3333, 0.2331], ["H", 0.1667, 0.6667, 0.2564], ["H", 0.3333, 0.0, 0.2564], ["H", 0.1667, 0.1667, 0.2564], ["H", 0.3333, 0.5, 0.2564], ["H", 0.5, 0.8333, 0.2564], ["H", 0.5, 0.3333, 0.2564], ["H", 0.6667, 0.6667, 0.2564], ["H", 0.8333, 0.0, 0.2564], ["H", 0.6667, 0.1667, 0.2564], ["H", 0.8333, 0.5, 0.2564], ["H", 0.0, 0.8333, 0.2564], ["H", 0.0, 0.3333, 0.2564], ["B", 0.8435, 0.7077, 0.6586], ["O", 0.5683, 0.2694, 0.6869], ["Sc", 0.5348, 0.8965, 0.9303], ["O", 0.4535, 0.3275, 0.7225], ["Sc", 0.0343, 0.4762, 0.6736], ["O", 0.1601, 0.6642, 0.9231], ["O", 0.0619, 0.0003, 0.8533], ["O", 0.2603, 0.1508, 0.8222], ["O", 0.4107, 0.4496, 0.8041], ["O", 0.4313, 0.4277, 0.9144], ["O", 0.4665, 0.8896, 0.8912], ["O", 0.9625, 0.0221, 0.632], ["B", 0.1822, 0.026, 0.838], ["O", 0.1274, 0.7667, 0.8793], ["O", 0.1925, 0.0269, 0.6708], ["B", 0.0493, 0.1704, 0.9523], ["B", 0.1061, 0.8966, 0.6564], ["B", 0.2043, 0.8078, 0.8543], ["O", 0.9722, 0.1994, 0.7663], ["B", 0.9633, 0.0719, 0.9027], ["O", 0.1588, 0.8531, 0.6336], ["O", 0.2131, 0.4498, 0.6802], ["O", 0.9726, 0.9882, 0.7503], ["O", 0.2023, 0.4584, 0.8138], ["O", 0.2911, 0.4154, 0.7282], ["B", 0.5148, 0.5213, 0.935], ["O", 0.8032, 0.1268, 0.6304], ["B", 0.161, 0.6141, 0.9499], ["O", 0.2333, 0.93, 0.8398], ["O", 0.695, 0.3377, 0.9636], ["O", 0.7857, 0.5165, 0.786], ["O", 0.3201, 0.6407, 0.7171], ["B", 0.5304, 0.9592, 0.8658], ["B", 0.659, 0.1364, 0.732], ["O", 0.1682, 0.9991, 0.9247], ["O", 0.0341, 0.4515, 0.8787], ["B", 0.8402, 0.1329, 0.6941], ["O", 0.9715, 0.8204, 0.6676], ["O", 0.8452, 0.1756, 0.9673], ["O", 0.8747, 0.7515, 0.7675], ["B", 0.5253, 0.2552, 0.7155], ["O", 0.6995, 0.8618, 0.6324], ["O", 0.8428, 0.4105, 0.8463], ["O", 0.338, 0.1682, 0.6313], ["B", 0.8471, 0.6124, 0.7637], ["O", 0.2667, 0.2354, 0.7605], ["O", 0.8803, 0.5681, 0.7385], ["B", 0.3322, 0.5198, 0.7057], ["O", 0.3462, 0.5781, 0.8939], ["O", 0.6315, 0.657, 0.928], ["O", 0.4663, 0.5649, 0.6908], ["B", 0.0276, 0.8919, 0.917], ["O", 0.1421, 0.3014, 0.9657], ["B", 0.774, 0.3851, 0.7909], ["O", 0.6679, 0.8235, 0.9646], ["O", 0.6395, 0.1056, 0.8674], ["B", 0.8563, 0.2258, 0.7682], ["O", 0.1647, 0.3395, 0.6339], ["B", 0.9774, 0.6707, 0.7189], ["B", 0.0928, 0.7227, 0.9071], ["B", 0.3911, 0.7826, 0.8255], ["O", 0.0284, 0.514, 0.9638], ["O", 0.3262, 0.3867, 0.8662], ["O", 0.0069, 0.5069, 0.6333], ["O", 0.6653, 0.2991, 0.8103], ["B", 0.9556, 0.8531, 0.7464], ["O", 0.4898, 0.4901, 0.9643], ["B", 0.3341, 0.3221, 0.7378], ["O", 0.8054, 0.6973, 0.9654], ["O", 0.8729, 0.3488, 0.7806], ["O", 0.7288, 0.6534, 0.6773], ["O", 0.6668, 0.317, 0.6331], ["B", 0.3803, 0.8443, 0.7706], ["O", 0.8801, 0.2683, 0.679], ["B", 0.7099, 0.7287, 0.9521], ["Sc", 0.623, 0.7828, 0.6836], ["Sc", 0.4314, 0.3348, 0.8359], ["O", 0.3098, 0.132, 0.9653], ["O", 0.3561, 0.7183, 0.6324], ["O", 0.9297, 0.9316, 0.9093], ["Sc", 0.6662, 0.1754, 0.6614], ["O", 0.4058, 0.8579, 0.7436], ["O", 0.8053, 0.008, 0.6739], ["B", 0.825, 0.0086, 0.6426], ["O", 0.4942, 0.9866, 0.6317], ["B", 0.9573, 0.1022, 0.7425], ["O", 0.0202, 0.8158, 0.7251], ["O", 0.6892, 0.1019, 0.7055], ["B", 0.4439, 0.85, 0.6461], ["O", 0.8269, 0.6492, 0.6316], ["O", 0.5034, 0.9074, 0.8386], ["O", 0.9358, 0.1398, 0.7161], ["B", 0.2702, 0.1539, 0.6569], ["O", 0.5019, 0.4968, 0.633], ["O", 0.2562, 0.7213, 0.8436], ["B", 0.8964, 0.3967, 0.8717], ["O", 0.3513, 0.8279, 0.797], ["O", 0.5791, 0.8014, 0.7243], ["B", 0.3509, 0.533, 0.8106], ["B", 0.7014, 0.1664, 0.8925], ["O", 0.598, 0.3496, 0.8562], ["O", 0.4912, 0.8614, 0.673], ["B", 0.0027, 0.0918, 0.8501], ["B", 0.6971, 0.3491, 0.8387], ["O", 0.7273, 0.1242, 0.7565], ["Sc", 0.5421, 0.4497, 0.6718], ["O", 0.0146, 0.1778, 0.9239], ["O", 0.0057, 0.0384, 0.9662], ["O", 0.4905, 0.9788, 0.9643], ["Sc", 0.1664, 0.2589, 0.795], ["O", 0.9406, 0.1089, 0.8759], ["O", 0.43, 0.6734, 0.8204], ["O", 0.0133, 0.1645, 0.8263], ["O", 0.9906, 0.7493, 0.9193], ["O", 0.5636, 0.1867, 0.736], ["B", 0.2247, 0.3586, 0.6608], ["B", 0.2213, 0.0011, 0.9518], ["Sc", 0.2154, 0.5164, 0.8586], ["O", 0.2934, 0.6595, 0.9637], ["O", 0.2906, 0.281, 0.6704], ["O", 0.7971, 0.3164, 0.8949], ["O", 0.1758, 0.87, 0.9662], ["B", 0.3726, 0.468, 0.8917], ["B", 0.4395, 0.7605, 0.7261], ["O", 0.0249, 0.6247, 0.6968], ["Sc", 0.8255, 0.3025, 0.9402], ["O", 0.6883, 0.1016, 0.9189]]}, "structure_after_r2scan": {"lattice_angstrom": [[9.228, 5.328, 0.0], [-9.228, 5.328, 0.0], [0.0, 0.0, 45.921]], "sites_fractional": [["Si", 0.0002, 0.5, 0.5981], ["Si", 0.1634, 0.8358, 0.5974], ["Si", 0.9934, 0.0036, 0.5964], ["Si", 0.1672, 0.3346, 0.5978], ["Si", 0.3364, 0.6748, 0.5968], ["Si", 0.335, 0.1673, 0.5955], ["Si", 0.5013, 0.4989, 0.5979], ["Si", 0.6719, 0.8351, 0.5959], ["Si", 0.4993, 0.9983, 0.595], ["Si", 0.6677, 0.3308, 0.5976], ["Si", 0.8327, 0.6637, 0.5961], ["Si", 0.8293, 0.1613, 0.5947], ["C", 0.1663, 0.6693, 0.584], ["C", 0.3322, 0.9989, 0.5829], ["C", 0.1667, 0.1677, 0.5838], ["C", 0.3336, 0.5031, 0.5847], ["C", 0.5037, 0.8344, 0.5823], ["C", 0.5016, 0.3333, 0.5832], ["C", 0.6664, 0.6657, 0.5833], ["C", 0.8318, 0.9995, 0.5805], ["C", 0.6649, 0.1654, 0.5824], ["C", 0.8337, 0.4981, 0.5832], ["C", 0.998, 0.8359, 0.5838], ["C", 0.9995, 0.3319, 0.584], ["Si", 0.1663, 0.6671, 0.5425], ["Si", 0.333, 0.9995, 0.5419], ["Si", 0.1663, 0.1669, 0.5423], ["Si", 0.3333, 0.5006, 0.5428], ["Si", 0.501, 0.8334, 0.5416], ["Si", 0.5008, 0.3336, 0.5422], ["Si", 0.6663, 0.6663, 0.5422], ["Si", 0.8329, 0.9995, 0.5408], ["Si", 0.6661, 0.1665, 0.5417], ["Si", 0.8332, 0.4992, 0.5423], ["Si", 0.9996, 0.8339, 0.5423], ["Si", 0.0, 0.3332, 0.5424], ["C", 0.1667, 0.5, 0.5283], ["C", 0.3333, 0.8333, 0.5283], ["C", 0.1667, 1.0, 0.5283], ["C", 0.3333, 0.3333, 0.5283], ["C", 0.5, 0.6667, 0.5283], ["C", 0.5, 0.1667, 0.5283], ["C", 0.6667, 0.5, 0.5283], ["C", 0.8333, 0.8333, 0.5283], ["C", 0.6667, 1.0, 0.5283], ["C", 0.8333, 0.3333, 0.5283], ["C", 0.0, 0.6667, 0.5283], ["C", 0.0, 0.1667, 0.5283], ["Si", 0.1667, 0.5, 0.4871], ["Si", 0.3333, 0.8333, 0.4871], ["Si", 0.1667, 1.0, 0.4871], ["Si", 0.3333, 0.3333, 0.4871], ["Si", 0.5, 0.6667, 0.4871], ["Si", 0.5, 0.1667, 0.4871], ["Si", 0.6667, 0.5, 0.4871], ["Si", 0.8333, 0.8333, 0.4871], ["Si", 0.6667, 1.0, 0.4871], ["Si", 0.8333, 0.3333, 0.4871], ["Si", 0.0, 0.6667, 0.4871], ["Si", 0.0, 0.1667, 0.4871], ["C", 0.1667, 0.6667, 0.4734], ["C", 0.3333, 0.0, 0.4734], ["C", 0.1667, 0.1667, 0.4734], ["C", 0.3333, 0.5, 0.4734], ["C", 0.5, 0.8333, 0.4734], ["C", 0.5, 0.3333, 0.4734], ["C", 0.6667, 0.6667, 0.4734], ["C", 0.8333, 0.0, 0.4734], ["C", 0.6667, 0.1667, 0.4734], ["C", 0.8333, 0.5, 0.4734], ["C", 0.0, 0.8333, 0.4734], ["C", 0.0, 0.3333, 0.4734], ["Si", 0.1667, 0.6667, 0.4323], ["Si", 0.3333, 0.0, 0.4323], ["Si", 0.1667, 0.1667, 0.4323], ["Si", 0.3333, 0.5, 0.4323], ["Si", 0.5, 0.8333, 0.4323], ["Si", 0.5, 0.3333, 0.4323], ["Si", 0.6667, 0.6667, 0.4323], ["Si", 0.8333, 0.0, 0.4323], ["Si", 0.6667, 0.1667, 0.4323], ["Si", 0.8333, 0.5, 0.4323], ["Si", 0.0, 0.8333, 0.4323], ["Si", 0.0, 0.3333, 0.4323], ["C", 1.0, 0.5, 0.4187], ["C", 0.1667, 0.8333, 0.4187], ["C", 0.0, 0.0, 0.4187], ["C", 0.1667, 0.3333, 0.4187], ["C", 0.3333, 0.6667, 0.4187], ["C", 0.3333, 0.1667, 0.4187], ["C", 0.5, 0.5, 0.4187], ["C", 0.6667, 0.8333, 0.4187], ["C", 0.5, 1.0, 0.4187], ["C", 0.6667, 0.3333, 0.4187], ["C", 0.8333, 0.6667, 0.4187], ["C", 0.8333, 0.1667, 0.4187], ["Si", 1.0, 0.5, 0.3774], ["Si", 0.1667, 0.8333, 0.3774], ["Si", 0.0, 0.0, 0.3774], ["Si", 0.1667, 0.3333, 0.3774], ["Si", 0.3333, 0.6667, 0.3774], ["Si", 0.3333, 0.1667, 0.3774], ["Si", 0.5, 0.5, 0.3774], ["Si", 0.6667, 0.8333, 0.3774], ["Si", 0.5, 1.0, 0.3774], ["Si", 0.6667, 0.3333, 0.3774], ["Si", 0.8333, 0.6667, 0.3774], ["Si", 0.8333, 0.1667, 0.3774], ["C", 0.1667, 0.6667, 0.3637], ["C", 0.3333, 0.0, 0.3637], ["C", 0.1667, 0.1667, 0.3637], ["C", 0.3333, 0.5, 0.3637], ["C", 0.5, 0.8333, 0.3637], ["C", 0.5, 0.3333, 0.3637], ["C", 0.6667, 0.6667, 0.3637], ["C", 0.8333, 0.0, 0.3637], ["C", 0.6667, 0.1667, 0.3637], ["C", 0.8333, 0.5, 0.3637], ["C", 0.0, 0.8333, 0.3637], ["C", 0.0, 0.3333, 0.3637], ["H", 0.1667, 0.6667, 0.3404], ["H", 0.3333, 0.0, 0.3404], ["H", 0.1667, 0.1667, 0.3404], ["H", 0.3333, 0.5, 0.3404], ["H", 0.5, 0.8333, 0.3404], ["H", 0.5, 0.3333, 0.3404], ["H", 0.6667, 0.6667, 0.3404], ["H", 0.8333, 0.0, 0.3404], ["H", 0.6667, 0.1667, 0.3404], ["H", 0.8333, 0.5, 0.3404], ["H", 0.0, 0.8333, 0.3404], ["H", 0.0, 0.3333, 0.3404], ["Si", 0.0047, 0.5021, 0.0003], ["Si", 0.1693, 0.839, 0.0016], ["Si", 0.0016, 0.0055, 0.0012], ["Si", 0.1633, 0.3263, 0.0004], ["Si", 0.3278, 0.6637, 0.9999], ["Si", 0.3316, 0.1594, 0.0003], ["Si", 0.4976, 0.4952, 0.9992], ["Si", 0.6669, 0.8318, 0.0011], ["Si", 0.4989, 0.9967, 0.9993], ["Si", 0.6689, 0.3325, 0.9984], ["Si", 0.8319, 0.6725, 0.0004], ["Si", 0.833, 0.1676, 0.0012], ["C", 0.1664, 0.6692, 0.014], ["C", 0.3364, 0.9993, 0.0151], ["C", 0.1693, 0.1662, 0.015], ["C", 0.3309, 0.4974, 0.0122], ["C", 0.4983, 0.8289, 0.0129], ["C", 0.4997, 0.3302, 0.0122], ["C", 0.6627, 0.6635, 0.0142], ["C", 0.8319, 0.9991, 0.0141], ["C", 0.665, 0.1654, 0.0135], ["C", 0.8358, 0.5037, 0.0119], ["C", 1.0, 0.8362, 0.0136], ["C", 0.0012, 0.3348, 0.0143], ["Si", 0.1666, 0.6672, 0.0551], ["Si", 0.3344, 0.0003, 0.0553], ["Si", 0.1674, 0.1666, 0.0553], ["Si", 0.3329, 0.4994, 0.0543], ["Si", 0.4995, 0.8323, 0.0546], ["Si", 0.4998, 0.3322, 0.0542], ["Si", 0.6655, 0.6657, 0.0551], ["Si", 0.8328, 0.9997, 0.0551], ["Si", 0.6657, 0.1663, 0.0545], ["Si", 0.8338, 0.5006, 0.0542], ["Si", 0.9999, 0.834, 0.0549], ["Si", 0.0003, 0.3338, 0.0551], ["C", 0.1667, 0.5, 0.0684], ["C", 0.3333, 0.8333, 0.0684], ["C", 0.1667, 1.0, 0.0684], ["C", 0.3333, 0.3333, 0.0684], ["C", 0.5, 0.6667, 0.0684], ["C", 0.5, 0.1667, 0.0684], ["C", 0.6667, 0.5, 0.0684], ["C", 0.8333, 0.8333, 0.0684], ["C", 0.6667, 1.0, 0.0684], ["C", 0.8333, 0.3333, 0.0684], ["C", 0.0, 0.6667, 0.0684], ["C", 0.0, 0.1667, 0.0684], ["Si", 0.1667, 0.5, 0.1097], ["Si", 0.3333, 0.8333, 0.1097], ["Si", 0.1667, 1.0, 0.1097], ["Si", 0.3333, 0.3333, 0.1097], ["Si", 0.5, 0.6667, 0.1097], ["Si", 0.5, 0.1667, 0.1097], ["Si", 0.6667, 0.5, 0.1097], ["Si", 0.8333, 0.8333, 0.1097], ["Si", 0.6667, 1.0, 0.1097], ["Si", 0.8333, 0.3333, 0.1097], ["Si", 0.0, 0.6667, 0.1097], ["Si", 0.0, 0.1667, 0.1097], ["C", 0.1667, 0.6667, 0.1234], ["C", 0.3333, 0.0, 0.1234], ["C", 0.1667, 0.1667, 0.1234], ["C", 0.3333, 0.5, 0.1234], ["C", 0.5, 0.8333, 0.1234], ["C", 0.5, 0.3333, 0.1234], ["C", 0.6667, 0.6667, 0.1234], ["C", 0.8333, 0.0, 0.1234], ["C", 0.6667, 0.1667, 0.1234], ["C", 0.8333, 0.5, 0.1234], ["C", 0.0, 0.8333, 0.1234], ["C", 0.0, 0.3333, 0.1234], ["Si", 0.1667, 0.6667, 0.1645], ["Si", 0.3333, 0.0, 0.1645], ["Si", 0.1667, 0.1667, 0.1645], ["Si", 0.3333, 0.5, 0.1645], ["Si", 0.5, 0.8333, 0.1645], ["Si", 0.5, 0.3333, 0.1645], ["Si", 0.6667, 0.6667, 0.1645], ["Si", 0.8333, 0.0, 0.1645], ["Si", 0.6667, 0.1667, 0.1645], ["Si", 0.8333, 0.5, 0.1645], ["Si", 0.0, 0.8333, 0.1645], ["Si", 0.0, 0.3333, 0.1645], ["C", 1.0, 0.5, 0.1781], ["C", 0.1667, 0.8333, 0.1781], ["C", 0.0, 0.0, 0.1781], ["C", 0.1667, 0.3333, 0.1781], ["C", 0.3333, 0.6667, 0.1781], ["C", 0.3333, 0.1667, 0.1781], ["C", 0.5, 0.5, 0.1781], ["C", 0.6667, 0.8333, 0.1781], ["C", 0.5, 1.0, 0.1781], ["C", 0.6667, 0.3333, 0.1781], ["C", 0.8333, 0.6667, 0.1781], ["C", 0.8333, 0.1667, 0.1781], ["Si", 1.0, 0.5, 0.2193], ["Si", 0.1667, 0.8333, 0.2193], ["Si", 0.0, 0.0, 0.2193], ["Si", 0.1667, 0.3333, 0.2193], ["Si", 0.3333, 0.6667, 0.2193], ["Si", 0.3333, 0.1667, 0.2193], ["Si", 0.5, 0.5, 0.2193], ["Si", 0.6667, 0.8333, 0.2193], ["Si", 0.5, 1.0, 0.2193], ["Si", 0.6667, 0.3333, 0.2193], ["Si", 0.8333, 0.6667, 0.2193], ["Si", 0.8333, 0.1667, 0.2193], ["C", 0.1667, 0.6667, 0.2331], ["C", 0.3333, 0.0, 0.2331], ["C", 0.1667, 0.1667, 0.2331], ["C", 0.3333, 0.5, 0.2331], ["C", 0.5, 0.8333, 0.2331], ["C", 0.5, 0.3333, 0.2331], ["C", 0.6667, 0.6667, 0.2331], ["C", 0.8333, 0.0, 0.2331], ["C", 0.6667, 0.1667, 0.2331], ["C", 0.8333, 0.5, 0.2331], ["C", 0.0, 0.8333, 0.2331], ["C", 0.0, 0.3333, 0.2331], ["H", 0.1667, 0.6667, 0.2564], ["H", 0.3333, 0.0, 0.2564], ["H", 0.1667, 0.1667, 0.2564], ["H", 0.3333, 0.5, 0.2564], ["H", 0.5, 0.8333, 0.2564], ["H", 0.5, 0.3333, 0.2564], ["H", 0.6667, 0.6667, 0.2564], ["H", 0.8333, 0.0, 0.2564], ["H", 0.6667, 0.1667, 0.2564], ["H", 0.8333, 0.5, 0.2564], ["H", 0.0, 0.8333, 0.2564], ["H", 0.0, 0.3333, 0.2564], ["B", 0.8482, 0.7027, 0.6583], ["O", 0.5796, 0.2639, 0.6859], ["Sc", 0.5387, 0.8854, 0.9324], ["O", 0.472, 0.3322, 0.7202], ["Sc", 0.0395, 0.4707, 0.6729], ["O", 0.1685, 0.6377, 0.9212], ["O", 0.0992, 0.9674, 0.8529], ["O", 0.2868, 0.1141, 0.8194], ["O", 0.5091, 0.4511, 0.8069], ["O", 0.4857, 0.4042, 0.9148], ["O", 0.4962, 0.8568, 0.8914], ["O", 0.9648, 0.0182, 0.6313], ["B", 0.2163, 0.9923, 0.8365], ["O", 0.1438, 0.7374, 0.8765], ["O", 0.1966, 0.0225, 0.6705], ["B", 0.0598, 0.1644, 0.9515], ["B", 0.11, 0.8923, 0.6563], ["B", 0.2343, 0.7754, 0.8534], ["O", 0.985, 0.1928, 0.7653], ["B", 0.9961, 0.0614, 0.9016], ["O", 0.1609, 0.8497, 0.6331], ["O", 0.2196, 0.4479, 0.6801], ["O", 0.0066, 0.9946, 0.7517], ["O", 0.2641, 0.3977, 0.8134], ["O", 0.3004, 0.4073, 0.7272], ["B", 0.5385, 0.5096, 0.9351], ["O", 0.8056, 0.1233, 0.6299], ["B", 0.1655, 0.6025, 0.9495], ["O", 0.2698, 0.8975, 0.8376], ["O", 0.6883, 0.3373, 0.9634], ["O", 0.8289, 0.5264, 0.7898], ["O", 0.3312, 0.6364, 0.7174], ["B", 0.5721, 0.9216, 0.8666], ["B", 0.6702, 0.1346, 0.7318], ["O", 0.1858, 0.985, 0.9234], ["O", 0.0735, 0.4208, 0.8722], ["B", 0.8456, 0.1237, 0.694], ["O", 0.9756, 0.8151, 0.6675], ["O", 0.8454, 0.1767, 0.9663], ["O", 0.9255, 0.7631, 0.7709], ["B", 0.5401, 0.2543, 0.7145], ["O", 0.7018, 0.8583, 0.6317], ["O", 0.8641, 0.3541, 0.844], ["O", 0.3391, 0.1651, 0.6309], ["B", 0.889, 0.6208, 0.7672], ["O", 0.2955, 0.2332, 0.7592], ["O", 0.9105, 0.5722, 0.7413], ["B", 0.3397, 0.5147, 0.7051], ["O", 0.3706, 0.5255, 0.895], ["O", 0.6447, 0.6508, 0.9279], ["O", 0.4716, 0.5603, 0.6895], ["B", 0.0459, 0.8761, 0.9155], ["O", 0.1443, 0.2967, 0.965], ["B", 0.8019, 0.3882, 0.7923], ["O", 0.6705, 0.8199, 0.9637], ["O", 0.6982, 0.058, 0.8684], ["B", 0.8714, 0.2219, 0.768], ["O", 0.1674, 0.3369, 0.6338], ["B", 0.9944, 0.6695, 0.7195], ["B", 0.108, 0.7004, 0.9044], ["B", 0.425, 0.7409, 0.8283], ["O", 0.0317, 0.5111, 0.9634], ["O", 0.3817, 0.3528, 0.8658], ["O", 0.0066, 0.5007, 0.633], ["O", 0.6829, 0.2969, 0.8097], ["B", 0.989, 0.8578, 0.7479], ["O", 0.495, 0.4873, 0.9638], ["B", 0.3537, 0.3223, 0.7364], ["O", 0.8165, 0.7012, 0.9654], ["O", 0.8937, 0.3449, 0.7813], ["O", 0.7329, 0.6465, 0.6768], ["O", 0.6693, 0.311, 0.6327], ["B", 0.409, 0.8149, 0.7727], ["O", 0.8923, 0.2617, 0.6795], ["B", 0.7178, 0.7268, 0.9519], ["Sc", 0.6279, 0.7761, 0.6821], ["Sc", 0.4733, 0.2925, 0.8333], ["O", 0.3103, 0.1251, 0.9649], ["O", 0.3571, 0.7158, 0.632], ["O", 0.9485, 0.9177, 0.9087], ["Sc", 0.6725, 0.1676, 0.6605], ["O", 0.4203, 0.8483, 0.7461], ["O", 0.8073, 0.0023, 0.673], ["B", 0.8281, 0.0041, 0.6419], ["O", 0.4964, 0.9835, 0.6316], ["B", 0.9713, 0.0955, 0.7422], ["O", 0.036, 0.8156, 0.7243], ["O", 0.6976, 0.0973, 0.7053], ["B", 0.4458, 0.8464, 0.6459], ["O", 0.8301, 0.648, 0.631], ["O", 0.5399, 0.8703, 0.8393], ["O", 0.9366, 0.115, 0.7157], ["B", 0.2725, 0.1496, 0.6566], ["O", 0.5047, 0.4928, 0.6327], ["O", 0.2888, 0.688, 0.8453], ["B", 0.9334, 0.3561, 0.8688], ["O", 0.3892, 0.7691, 0.798], ["O", 0.5912, 0.7981, 0.7233], ["B", 0.4136, 0.4933, 0.813], ["B", 0.7326, 0.1388, 0.8924], ["O", 0.6141, 0.2697, 0.8585], ["O", 0.4953, 0.8563, 0.6726], ["B", 0.0335, 0.052, 0.8485], ["B", 0.7188, 0.3009, 0.8393], ["O", 0.7418, 0.1256, 0.756], ["Sc", 0.5479, 0.443, 0.6711], ["O", 0.0342, 0.1668, 0.9225], ["O", 0.0098, 0.0327, 0.9658], ["O", 0.4911, 0.9771, 0.9644], ["Sc", 0.1676, 0.2007, 0.7926], ["O", 0.9984, 0.101, 0.8738], ["O", 0.4551, 0.6238, 0.8277], ["O", 0.0157, 0.0934, 0.8225], ["O", 0.0095, 0.7339, 0.9161], ["O", 0.5763, 0.1869, 0.7355], ["B", 0.2287, 0.3552, 0.6605], ["B", 0.2291, 0.9926, 0.9516], ["Sc", 0.265, 0.4801, 0.8577], ["O", 0.2985, 0.6558, 0.9636], ["O", 0.2925, 0.2764, 0.6701], ["O", 0.8436, 0.2839, 0.8936], ["O", 0.1781, 0.8613, 0.9661], ["B", 0.4148, 0.4275, 0.8917], ["B", 0.452, 0.7542, 0.7265], ["O", 0.0296, 0.6193, 0.6962], ["Sc", 0.81, 0.2924, 0.9396], ["O", 0.6775, 0.0925, 0.9196]]}, "definitions": "The barrier for holes is the channel's valence edge less the insulator's, and that for electrons is the insulator's conduction edge less the channel's. By our own rule, the glass's valence edge passes over one filled level for every 20 anions, which in oxides usually puts it 0.2 to 0.7 eV under the highest, and with nitrogen can put it further. Its conduction edge passes over up to as many empty levels that are spread over fewer than ten atoms.", "run_times": ["r²SCAN and HSE06 on the channel's crystal (8 atoms): 8 s on 16 vCPUs (Intel Xeon).", "melt, quench and vibrations of the glass with PET-MAD, 6 runs (125 atoms): 2,431 to 2,560 s each on 4 vCPUs (AMD EPYC).", "r²SCAN relaxation of the glass in the DFT code, 6 runs (125 atoms): 290 to 943 s each on 16 vCPUs (AMD EPYC).", "levels of the glass in the DFT code, once with HSE06 and twice with dielectric-dependent PBE0, 6 runs (125 atoms): 259 to 428 s each on 16 vCPUs (AMD EPYC, Intel Xeon).", "melt and quench of the insulator on the channel with PET-MAD, 10 runs (295 atoms): 760 to 7,579 s each on 16 vCPUs (AMD EPYC, Intel Xeon).", "r²SCAN relaxation of the stack in the DFT code, 10 runs (391 atoms): 190 to 588 s each on 16 vCPUs (AMD EPYC, Intel Xeon)."]}